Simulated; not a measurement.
{"formula": "Cu3PO4", "space_group": "P-3m1", "property": "surface energy and band edges", "of": {"face": "(1 0 -1 2)", "termination": "2 Cu (out of Cu2O2), with O at 0.17 Å, 2 O (out of Cu2O2) at 0.48 Å and Cu at 0.95 Å beneath it as cut"}, "method": {"name": "r²SCAN on a slab, with HSE06 for the band edges that are marked so", "program": "dft", "known_error": "In our tests on ten faces, ionisation energies were on average 0.4 eV off in HSE06 and 0.8 in r²SCAN, and up to 1.1 and 1.7 too low (MgO), and seven faces' affinities 0.3 and 0.4 eV off on average, and up to 0.9 and 1.2; the surface energy is untested."}, "notes": ["The band edges given are the crystal's own.", "The surface stress is rough: in our test on one face of a metal, it went from 0.8 to 1.9 N/m with the mesh and the thickness.", "The cut isn't flat, but goes round some atoms.", "The slab is bare and stoichiometric. A learned potential (PET-OMat) chose its cut and starting positions, from which r²SCAN relaxed it, with its middle held. A reconstruction may have been missed.", "The remaining notes are on the crystal's structure and ground state.", "r²SCAN binds monovalent Cu in oxides too weakly against divalent Cu and the metal, by about 0.1 eV for each Cu atom in our test against measurement. So it makes Cu₂O unstable against CuO and Cu, though the real one is stable.", "r²SCAN puts Cu's and Ag's filled d levels too high, so such a compound's gap is typically 0.8 to 1.5 eV too narrow, and can close."], "caution": "Some of these results are doubtful; see the notes after them.", "values": {"surface_energy_J_per_m2": 0.44, "ionisation_energy_eV": 5.22, "electron_affinity_eV": 4.49, "ionisation_energy_hse06_eV": 5.64, "electron_affinity_hse06_eV": 3.68, "work_function_eV": 5.04, "gap_at_face_eV": 0.0, "tensile_surface_stress_averaged_over_directions_N_per_m": 0.7, "outer_atoms_move_out_from_slab_middle_A": {"Cu": -0.53}}, "structure": {"cell": {"a": 6.308, "c": 5.272}, "sites": [["Cu", "6i", 0.1332, 0.8668, 0.2343], ["P", "2d", "1/3", "2/3", 0.8076], ["O", "2d", "1/3", "2/3", 0.0991], ["O", "6i", 0.2018, 0.7982, 0.6999]], "relaxed_in": "r²SCAN", "starting_structure": "a calculated one from the Open Quantum Materials Database", "slab": {"atoms": 128, "thickness_A": 19.0, "surface_cell": {"a": 6.31, "b": 12.13, "gamma": 90.0}}}, "ground_state": {"method": "r²SCAN", "program": "dft", "energy_above_hull_meV_per_atom": 98, "magnetic_order": "none"}, "notes_on_the_results": {"notes": ["The face has states of its own at the Fermi level. Moments or a larger reconstruction could open a gap and lower the energy.", "HSE06 was run on a mesh that is coarse for a slab with no gap, so its band edges are less sure.", "HSE06 changes the step in potential across the face by 0.7 eV, far more than usual, so its band edges are less sure.", "The cut breaks 7.8 Cu–O (1.97 to 2.30 Å) bonds per nm², besides 13.1 Cu–O (2.57 Å) contacts, for the two new faces together.", "Another cut of this face gives 0.4 J/m²."]}, "run_times": {"this_property": ["The learned potential PET-OMat, first guess at the structure, which DFT may not use (16 atoms): 9 s on 4 vCPUs (Intel Xeon).", "The learned potential PET-OMat, screening and relaxations of candidate slabs, 3 runs (at most 128 atoms): from 3.3 min (1 face) to 14 min (13 faces) on 16 vCPUs (AMD EPYC), summing to 20 min.", "r²SCAN relaxation in a fixed cell (32 atoms, 16 k-points, cell with vacuum, 6 steps): 25 s on 4 vCPUs (Intel Xeon 6975P-C).", "r²SCAN single point, 4 runs: from 8 s (16 atoms, 175 k-points) to 59 s (32 atoms, 25 k-points, cell with vacuum) on 4 vCPUs, summing to 2.3 min.", "r²SCAN relaxation in a fixed cell, 7 runs (cell with vacuum): from 14 s (48 atoms, 16 k-points, 2 steps) to 3.2 min (128 atoms, 18 k-points, 6 steps) on 16 vCPUs (AMD EPYC), summing to 11 min.", "r²SCAN single point, 9 runs: from 13 s (48 atoms, 25 k-points, cell with vacuum) to 2.5 min (128 atoms, 45 k-points, cell with vacuum) on 16 vCPUs (AMD EPYC), summing to 9.7 min.", "r²SCAN single point (32 atoms, 9 k-points, cell with vacuum): 14 s on 4 vCPUs (AMD EPYC).", "r²SCAN single point with band energies, 2 runs (cell with vacuum): 13 s (48 atoms, 25 k-points, bands at 7 k-points) and 2.3 min (128 atoms, 15 k-points, bands at 14 k-points) on 16 vCPUs (AMD EPYC).", "r²SCAN single point with band energies, 2 runs (16 atoms, bands at 1 k-point): 9 s (5×5×5 k-mesh) and 13 s (150 k-points) on 4 vCPUs (AMD EPYC).", "HSE06 single point with band energies (16 atoms, 5×5×5 k-mesh, bands at 1 k-point): 29 s on 16 vCPUs (AMD EPYC).", "HSE06 single point, 3 runs (cell with vacuum): from 27 s (32 atoms, 9 k-points) to 9.5 min (80 atoms, 8 k-points) on 16 vCPUs (AMD EPYC), summing to 15 min.", "Together these used 16 vCPU-hours.", "These runs were for 4 cuts of its faces together."]}}